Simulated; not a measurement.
{"formula": "NiRu4Ir", "space_group": "Amm2", "property": "orbital make-up of the electronic states", "method": {"name": "r²SCAN, with Löwdin's projections of the states", "program": "our DFT code", "known_error": "In our tests on 61 crystals, our DFT code and VASP agreed within 0.05 eV on a centre and 1 point on a share nine times in ten, but another choice of orbitals often changes a share by 10 to 60% of itself, and typically moves a centre by 0.1 eV, or by 0.3 for an early metal's d and 0.7 for a metal's p."}, "notes": ["Our DFT code projects the states on free atoms' orbitals, made orthogonal by Löwdin's method, and our own script averages over energy, so counts and shares are approximate.", "A shell's centre is the mean energy of the middle 80% of its filled states, over all its element's atoms, and its marks are the means around their 10% and 90% points. Its count includes its share of the bonds, so a formally empty shell has one too.", "Energies are from the Fermi level, and states are counted down to −12 eV. A shell may have gaps between its marks, so its centre is a mean and needn't be a level. Weight in a distant band can pull a mark far out, and the centre too.", "Densities of states are of both spins, and are converged to about 5%, except beside narrow peaks and in dips. Those at the Fermi level are averaged over about 0.1 eV, so beside a steep edge they take in its tail.", "The rest of the states lies in shells that aren't named, such as most elements' outer s, or in no orbital, as between the atoms. Most metals' empty p shells aren't projected on, so their neighbours' counts and shares take in part of that weight.", "These states are calculated without spin–orbit coupling, which would split Ir 5d."], "values": {"filled_shells": {"Ni 3d": {"electrons_per_atom": 8.7, "centre_eV": -2.14, "lower_mark_eV": -4.1, "upper_mark_eV": -0.7}, "Ru 4d": {"electrons_per_atom": 7.2, "centre_eV": -3.39, "lower_mark_eV": -6.0, "upper_mark_eV": -0.9}, "Ir 5d": {"electrons_per_atom": 7.8, "centre_eV": -4.07, "lower_mark_eV": -6.5, "upper_mark_eV": -1.1}}, "states_at_the_fermi_level_per_eV_per_atom": 0.82, "mean_states_per_eV_per_atom_in_ranges_from_the_fermi_level": {"−1.5 to 0 eV": 1.0, "−0.3 to 0 eV": 0.86, "0 to 0.3 eV": 0.92, "0 to 1.5 eV": 1.22}, "shares_at_the_fermi_level_percent": {"Ru 4d": 66, "Ni 3d": 16, "Ir 5d": 13, "the rest": 6}, "states_at_the_fermi_level_per_eV_per_atom_of_its_element": {"Ni 3d": 0.77, "Ru 4d": 0.81, "Ir 5d": 0.61}}, "structure": {"cell": {"a": 4.234, "b": 2.699, "c": 13.854}, "sites": [["Ni", "2a", 0, 0, 0], ["Ru", "2a", 0, 0, 0.3347], ["Ru", "2a", 0, 0, 0.6651], ["Ru", "2b", 0.5, 0, 0.1064], ["Ru", "2b", 0.5, 0, 0.4483], ["Ir", "2b", 0.5, 0, 0.7784]], "relaxed_in": "r²SCAN", "starting_structure": "a calculated one from the Alexandria database"}, "ground_state": {"method": "r²SCAN", "program": "our DFT code", "energy_above_hull_meV_per_atom": 68, "magnetic_order": "none"}, "notes_on_the_results": {"notes": ["Within 1.5 eV of the Fermi level the density of states, per eV and atom and averaged over about 0.1 eV, is highest (1.53) at +1.20 eV. Within 1.5 eV of the Fermi level it is lowest (0.82) at −0.05 eV."]}, "run_times": {"this_property": ["Our DFT code, r²SCAN single point with density of states (6 atoms, 1,521 k-points, 10,000-point k-mesh for the density of states): 85 s on 16 vCPUs (Intel Xeon)."]}}